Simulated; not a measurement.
{"guest": "Cl", "face": "CoSi₂(110)", "about": "Cl in place of Co, from the face inwards. That bears on whether it gathers at the face of a growing film of CoSi2, or is buried in it. The face was cut from the crystal with a = 5.35 Å, with Co and Si outermost.", "method": "Plane-wave PAW DFT in VASP 6.6.1, with its usual datasets at 450 eV. rev-vdW-DF2 made the structures, from the proposals of the learned potential PET-MAD. RPBE, BEEF-vdW and r²SCAN+rVV10 are single points on those, with all lengths scaled to each one's own lattice. The face is an ideal one, in a small cell with no other defect, and energies are electronic unless they say otherwise. The slab is Co24Si48, 9.5 Å thick with its lowest 24 atoms held, in a cell of 0.81 nm² by 23 Å. Its k-mesh is 2×2 shifted for structures and 4×4 shifted for energies, which are extrapolated from a Gaussian smearing of 0.2 eV, and have a dipole correction. The slab's runs have no spin, and each state was tested for a magnet from one start in rev-vdW-DF2. Against rev-vdW-DF2's, lengths are +0.7% in RPBE, +0.2% in BEEF-vdW, -0.7% in r²SCAN+rVV10. The guest is counted from HCl less ½ H2, in the gas, and the atom that it replaces from ferromagnetic solid Co, which needn't be in equilibrium with this compound.", "search": "One Co atom was replaced in each of 3 of its planes. At each site, PET-MAD relaxed 32 starts up to 1.5 Å off the site, and DFT the lowest one or two that stayed within 2.4 Å of it and left the other atoms on theirs. Any structure in which whole planes of the film had slid was set aside, even if lower, since these values are for the unfaulted film. The guest may be lower between the atoms, on top of the face, or where a neighbour has filled the site, none of which is sought here, and nor is any barrier.", "known_errors": ["Our check against measurements, mostly quoted ones, had only lone atoms in pure metals, with no halogen and only two on a lattice site. It added the interstitials' zero-point energies. For the deepest H's energy against the enthalpy of solution in the bulk, in 14 cases (H), rev-vdW-DF2 was off by a mean 0.11 eV (24% of their mean size), and by 21% in the changes between them, which met our mark. The first figure is 42% in RPBE, 52% in BEEF-vdW and 23% in r²SCAN+rVV10. For the face's state against the deepest, beside the enthalpy of segregation, in 15 cases (C, S, Si and H), rev-vdW-DF2 was off by a mean 0.29 eV (23% of their mean size), and by 56% in the changes between them, which missed our mark. The first figure is 25% in RPBE, 25% in BEEF-vdW and 30% in r²SCAN+rVV10. Those on a lattice site were off by 0.70 eV (50%) and 0.75 eV (79%), against measurements that we had marked beforehand as weak.", "In random samples, the differences between a case's states and tops moved by a mean 0.01 eV (1% of their mean size) and at most 0.10 eV, in 174 cases, with two more k-points each way in rev-vdW-DF2. Lone atoms' formation energies then moved by a mean 0.01 eV (1% of their mean size) and at most 0.14 eV, in 171 cases. The Bader charges' grid wasn't tested.", "Our DFT code, a second code with its own datasets, differed on the energies between states and tops by a mean 0.02 eV (1% of their mean size) and at most 0.14 eV, in 122 cases, and in r²SCAN+rVV10 by a mean 0.02 eV (1% of their mean size) and at most 0.15 eV, in 122 cases. It didn't repeat the formation energies.", "On lattice sites, a larger slab moved those differences in rev-vdW-DF2 by a mean 0.11 eV (13% of their mean size) and at most 0.53 eV, in 18 cases, and the formation energies by a mean 0.09 eV (5% of their mean size) and at most 0.59 eV, in 20 cases.", "Between the atoms, a larger slab moved those differences in rev-vdW-DF2 by a mean 0.08 eV (4% of their mean size) and at most 0.37 eV, in 9 cases, and the formation energies by a mean 0.05 eV (4% of their mean size) and at most 0.20 eV, in 9 cases.", "With three times the starts, on the same potential, 1 of 119 states and 1 of 15 tops were new or over 0.05 eV lower."], "sites": [{"site_under_the_outermost_atoms_Å": 0.0, "the_guest_lies": "beside or over the vacancy, rather than in it", "formation_energy_eV": {"rev-vdW-DF2": 0.11, "RPBE": 0.61, "BEEF-vdW": 0.25, "r²SCAN+rVV10": -0.01, "range": "0.62 eV, 253% of their mean size", "signs": "too near zero to tell"}, "energy_over_that_at_3.8_Å_eV": {"rev-vdW-DF2": -3.59, "RPBE": -3.64, "BEEF-vdW": -3.79, "r²SCAN+rVV10": -3.92, "range": "0.33 eV, 9% of their mean size", "signs": "agree"}, "in_rev-vdW-DF2": {"move_off_the_site_Å": 2.37, "height_over_the_clean_face's_outermost_atoms_Å": 1.68, "nearest_neighbours_Å": {"Si": [2.13]}, "bader_charge_e": -0.72, "largest_move_of_a_film_atom_Å": 0.43, "it_and_its_neighbours_Å": "Cl 0.00 0.00 1.68; Si -0.78 0.95 -0.06"}}, {"site_under_the_outermost_atoms_Å": 1.9, "the_guest_lies": "in the site", "formation_energy_eV": {"rev-vdW-DF2": 3.49, "RPBE": 4.17, "BEEF-vdW": 3.87, "r²SCAN+rVV10": 3.77, "range": "0.68 eV, 18% of their mean size", "signs": "agree"}, "energy_over_that_at_3.8_Å_eV": {"rev-vdW-DF2": -0.21, "RPBE": -0.08, "BEEF-vdW": -0.18, "r²SCAN+rVV10": -0.13, "range": "0.13 eV, 87% of their mean size", "signs": "agree"}, "in_rev-vdW-DF2": {"move_off_the_site_Å": 0.4, "height_over_the_clean_face's_outermost_atoms_Å": -1.52, "nearest_neighbours_Å": {"Si": [2.63, 2.63, 2.63, 2.63, 2.81, 2.81, 2.81, 2.81]}, "bader_charge_e": -0.75, "largest_move_of_a_film_atom_Å": 0.83, "it_and_its_neighbours_Å": "Cl 0.00 0.00 -1.52; Si -2.61 -0.01 -1.80; Si 2.61 0.01 -1.80; Si -0.87 2.47 -1.80; Si 0.87 -2.47 -1.80; Si 0.83 1.18 -3.94; Si -0.83 -1.18 -3.94; Si 1.03 1.46 0.65; Si -1.03 -1.46 0.65"}}, {"site_under_the_outermost_atoms_Å": 3.8, "the_guest_lies": "in the site", "formation_energy_eV": {"rev-vdW-DF2": 3.7, "RPBE": 4.25, "BEEF-vdW": 4.04, "r²SCAN+rVV10": 3.91, "range": "0.55 eV, 14% of their mean size", "signs": "agree"}, "in_rev-vdW-DF2": {"move_off_the_site_Å": 0.17, "height_over_the_clean_face's_outermost_atoms_Å": -3.62, "nearest_neighbours_Å": {"Si": [2.61, 2.61, 2.61, 2.61, 2.7, 2.7, 2.7, 2.7]}, "bader_charge_e": -0.81, "largest_move_of_a_film_atom_Å": 0.53, "it_and_its_neighbours_Å": "Cl 0.00 0.00 -3.62; Si -2.61 0.00 -3.75; Si 0.87 -2.46 -3.75; Si -0.87 2.46 -3.75; Si 2.61 0.00 -3.75; Si -0.85 -1.20 -5.88; Si 0.85 1.20 -5.88; Si 0.87 1.23 -1.38; Si -0.87 -1.23 -1.38"}}], "doubts": ["Some of these results are doubtful; see the notes after them."], "notes_on_the_results": {"doubts": ["The state at 1.9 Å isn't the lowest that was found. A structure with the guest over 2.4 Å from the site lies 2.92 eV lower, in rev-vdW-DF2 on the structures' mesh, and such structures weren't sought for themselves."]}, "run_times": ["rev-vdW-DF2 single points on a crystal at several volumes in VASP, 2 runs (2 to 3 atoms): 390 to 432 s each on 16 vCPUs (AMD EPYC).", "RPBE single points on a crystal at several volumes in VASP, 2 runs (2 to 3 atoms): 37 to 76 s each on 16 vCPUs (AMD EPYC).", "BEEF-vdW single points on a crystal at several volumes in VASP, 2 runs (2 to 3 atoms): 399 to 445 s each on 16 vCPUs (AMD EPYC).", "r²SCAN+rVV10 single points on a crystal at several volumes in VASP, 2 runs (2 to 3 atoms): 148 to 214 s each on 16 vCPUs (AMD EPYC).", "a search with the learned potential PET-MAD, 4 runs (72 atoms): 59 to 111 s each on 16 vCPUs (AMD EPYC, Intel Xeon).", "rev-vdW-DF2 relaxation of a slab in VASP, with the learned potential PET-MAD choosing the steps, 8 runs (72 atoms): 303 to 590 s each on 16 vCPUs (AMD EPYC, Intel Xeon).", "rev-vdW-DF2 single point on a slab in VASP, with Bader's charges by critic2, 5 runs (72 atoms): 458 to 645 s each on 16 vCPUs (AMD EPYC, Intel Xeon).", "RPBE, BEEF-vdW and r²SCAN+rVV10 single points on a slab in VASP, 4 runs (72 atoms): 2,162 to 2,785 s each on 16 vCPUs (AMD EPYC, Intel Xeon).", "rev-vdW-DF2 test for spin in VASP, 4 runs (72 atoms): 571 to 1,066 s each on 16 vCPUs (AMD EPYC, Intel Xeon).", "rev-vdW-DF2 relaxation of a molecule, and its single points in four functionals, in VASP, 2 runs (2 atoms): 132 to 182 s each on 16 vCPUs (AMD EPYC)."]}